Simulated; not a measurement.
{"step": "Ti(CH3)Cl3* → TiCl3* + CH3*", "covered_by": "I*, 8 in the cell, or 5.9 a nm²", "face": "C54-TiSi₂(111)", "about": "Part of a network of reactions for the thermal atomic layer deposition of TiSi2 on itself. The slab was cut from the crystal at rev-vdW-DF2's lattice (a = 4.805, b = 8.267, c = 8.541 Å), and is 6.9 Å thick, with its lowest 42% of atoms held and Si outermost. In rev-vdW-DF2 it had the lowest surface energy of 26 endings of 9 low-index faces that aren't polar, each in its smallest cell, at chemical potentials midway between those of the film's equilibria with its two neighbouring solids. In rev-vdW-DF2's tests of this slab with Cl, CO and an adatom, a finer k-mesh than the energies' moved an energy of adsorption by up to 0.01 eV (1.1%), a wider cell (where the site was the same) by 0.006 eV (0.5%), and more held layers by 0.04 eV (3.5%), where the percentages are of those energies' mean size. The film is taken to be this form of the crystal, though it may grow in another, or be amorphous.", "method": "Plane-wave PAW DFT in our DFT code. rev-vdW-DF2 made the structures and vibrations, from starts that learned potentials proposed, and r²SCAN+rVV10, optB88-vdW and RPBE are single points on those structures. optB88-vdW is close kin to rev-vdW-DF2, so their agreement shows little. RPBE has no dispersion, so it binds large fragments too weakly, to the slab and to each other. A star marks what is adsorbed. Energies are electronic, with no zero-point energy unless they say so. PET-MAD ran with D3 dispersion. The slab is Ti24Si48, with its lowest 30 atoms held, in a cell of 1.36 nm² by 25 Å, with a dipole correction. Its k-mesh is 2×2 shifted for structures and 3×3 for energies, which are extrapolated from a Gaussian smearing of 0.2 eV. Each energy had a search for lower electronic states. rev-vdW-DF2's also tested for a magnet, and the other methods have spin only where it found one. In a bond or a structure the slab's atoms are marked (s) and the layer's (l), and z is from the slab's highest atom under the layer alone. Atoms count as bonded within 1.22 times the sum of their covalent radii plus 0.1 Å, and hollows of different stacking aren't told apart. Wavenumbers are with the slab held still, so by the reduced mass the stretch of a bond to one of its atoms is too low, by up to about half where that atom is much the lighter. The layer is held still too, so the stretch of a heavy atom's bond to one of its light atoms can be several times too low. The layer's copies are spectators, and whatever the equation names is added to them. Every structure has that same count, which stay whole on the slab but are arranged anew, and its energy is taken against the layer alone, as its own search arranged it, which needn't be the lowest way. What is added can squeeze the spectators into the rest of a small cell, which can cost more than on a wide face at this coverage. Only a metal atom that is added, bare or in a complex, may bond to spectators, and not if one of its ligands is their like. Any other bond to one counts as another species, and so as another step. Whether such a layer would form, or last at a process's temperature, isn't tested here. Each reactant and product is at its lowest found, in a cell of its own with the whole layer. But Ti(CH3)Cl3* was sought by landing the free molecule, so a lower form may lie behind a barrier. A path may pass through such a form, and the values still count from the given one.", "the_layer_alone_in_rev-vdW-DF2": {"copies_by_their_bonds": {"I to 1 Si and 1 Ti": 6, "I to 1 Si": 2}}, "search": "The learned potential PET-MAD began 18 scans and 40 guesses with the bonds half made, tried tops in 96 further arrangements of the spectators, and refined the lowest. DFT tried 1 of its lowest paths, and a lower one may exist. Moves between sites, of the spectators too, are taken to be faster than the step.", "known_errors": ["Against 15 barriers of small molecules on Ru, Rh, Ir and NiAl, derived from measurements (three are those of functionals that match molecular beams, one of them RPBE), the mean absolute error was 0.41 eV (46% of the mean size) in rev-vdW-DF2, 0.50 (55%) in r²SCAN+rVV10, 0.35 (39%) in optB88-vdW and 0.16 (18%) in RPBE. On average rev-vdW-DF2 put the 7 from the gas 0.56 eV (77%) too low, the 5 splittings on the surface 0.29 eV (31%) too low and the 3 recombinations 0.28 eV (22%) too high. In rev-vdW-DF2, 29 differences between them of over 0.2 eV (0.87 on average) were 58% off, and 86% had the right sign. So rev-vdW-DF2 missed our pass mark (0.2 eV and 25%, with differences under 50% off and 85% right in sign). RPBE met it. Trends between faces are barely tested. No measured case had a halogen, a precursor or a large ligand, or was on Mo or a silicide.", "In all 26 whole reactions that were checked against tabulated enthalpies (of metal halides, carbonyls and RuO₄), all four methods put the way from the gaseous precursor to the film too far uphill, by a mean 1.6 to 1.9 eV a molecule (47% to 57% of the mean size). Their spread doesn't show this error, and how it's shared among the steps is unknown.", "That check is of clean faces. Among spectators only two values were checked, water's binding among O on Ru and CO's barrier to burning among O on Rh (with 0.44 of a layer, against the measured 0.5), and the mean absolute error was 0.18 eV (20% of the mean size) in rev-vdW-DF2, 0.33 (37%) in r²SCAN+rVV10, 0.18 (21%) in optB88-vdW and 0.27 (30%) in RPBE. These are too few for a pass.", "A lower arrangement may exist. A fragment that is no step's reactant has seldom had such a start.", "Of 161 random states and tops on covered faces, a search twice as long from another seed found one lower by over 0.1 eV for 29 (18%), by 1.12 eV at most, and only a higher one for 25. It found one for 1 of the 2 that had none.", "In 14 random cases with no spin in the narrower cells, VASP's r²SCAN+rVV10 gave the saddles' heights over their two ends within 0.008 eV of this program's on average (1.0% of their mean size), and 0.04 eV at worst."], "outcome": "On the lowest proposed path DFT couldn't converge this step's saddle, so the barrier is only an estimate, which may be too high or too low. The top is no stationary point: DFT relaxed it with its reacting coordinates held where PET-MAD's path was highest, and with springs on any other bond within the adsorbate that was about to part. ", "top_above_the_reactants_eV": {"clean": {"rev-vdW-DF2": 0.16, "r²SCAN+rVV10": 0.15, "optB88-vdW": 0.2, "RPBE": 0.42}}, "top_above_the_free_molecule_eV": {"clean": {"rev-vdW-DF2": -0.95, "r²SCAN+rVV10": -0.93, "optB88-vdW": -0.94, "RPBE": 0.51}}, "in_rev-vdW-DF2": {"apart": {"Ti(CH3)Cl3*": "it lies clear of the slab", "CH3*": "C to 1 Si"}, "at_the_top": {"bonds_to_the_slab_Å": {"C2–Si(s)": [2.01]}, "own_bonds_Å": {"Ti1–C2": 2.32, "C2–H3": 1.1, "Ti1–H4": 2.1, "C2–H4": 1.11, "C2–H5": 1.11, "Ti1–Cl6": 2.19, "Ti1–Cl7": 2.18, "Ti1–Cl8": 2.19}, "bader_charge_e": -0.28, "bader_charges_e": {"Ti1": 1.82, "C2": -0.73, "H3": 0.09, "H4": 0.01, "H5": 0.04, "Cl6": -0.51, "Cl7": -0.5, "Cl8": -0.5}, "work_function_eV": {"the_layer_alone": 4.99, "with_it": 5.09}, "wavenumbers_cm-1": "21i 21 31 67 71 74 111 123 158 179 250 287 389 426 448 482 800 865 1012 1261 1336 2778 2940 3054", "to_the_nearest_spectators_Å": ["H4–I(l) 2.80", "H3–I(l) 3.33", "H5–I(l) 3.44"], "structure_Å": "Ti1 0.00 0.00 3.95; C2 -0.81 -0.13 1.78; H3 -1.83 -0.45 2.01; H4 -0.01 -0.87 2.04; H5 -0.58 0.94 1.93; Cl6 1.51 -1.48 4.52; Cl7 0.39 2.02 4.66; Cl8 -1.88 -0.64 4.88; Si(s) -0.49 -0.34 -0.19; I(l) -0.39 -3.57 1.41; I(l) -4.98 0.55 1.60; I(l) -1.95 4.08 1.60"}}, "notes": ["Ti(CH3)Cl3* is bound differently on the clean face (Ti to 3 Si and 1 Ti; C to 1 Si; Cl to 1 Si), so the two faces' values are of unlike states.", "The two faces' tops are bound in unlike ways, so their difference includes a change of path.", "In RPBE the reactant lies above the free molecule at this structure, so barriers and rates from that state mean little there."], "doubts": ["The barrier to getting through the layer from the gas has no estimate here, and may be what limits this step.", "Some of these results are doubtful; see the notes after them."], "notes_on_the_results": {"doubts": ["In rev-vdW-DF2 1 of 5 starts of Ti(CH3)Cl3* didn't stay as they were. The lowest of those moved an atom of the surface by 2.3 Å, 0.44 eV above the given state.", "In rev-vdW-DF2 1 of 5 starts of Ti(CH3)Cl3* on the clean face didn't stay as they were. The lowest of those became TiCl3* + CH3*, 0.35 eV below the given state, which may be short-lived.", "The clean face's top moves an atom of the slab by 0.83 Å, so it doesn't simply lie on the face as that was cut."]}, "run_times": ["a search for a fragment's layers with the learned potential PET-MAD (90 atoms): 1,979 s on 16 vCPUs (AMD EPYC).", "anneals by molecular dynamics, and relaxations with a learned potential, and not DFT (80 atoms): 102 s on one shared H100.", "relaxations with a learned potential, and not DFT (80 atoms): 1 s on one shared H100.", "rev-vdW-DF2 relaxation of a slab in our DFT code, 5 runs (80 atoms): 56 to 98 s each on 16 vCPUs (AMD EPYC).", "rev-vdW-DF2 single point on a slab in our DFT code, with a search for lower electronic states, 4 runs (80 to 88 atoms): 37 to 368 s each on 16 vCPUs (AMD EPYC).", "a search for a fragment's poses with the learned potential PET-MAD (80 atoms): 758 s on 16 vCPUs (AMD EPYC).", "a search for a step's saddles with the learned potential PET-MAD, 2 runs (80 to 88 atoms): 1,007 to 2,790 s each on 16 vCPUs (AMD EPYC).", "a search for a fragment's poses among spectators with the learned potential PET-MAD (88 atoms): 1,225 s on 16 vCPUs (Intel Xeon).", "rev-vdW-DF2 search for a saddle and its ends in our DFT code, with the learned potential PET-MAD choosing the steps (88 atoms): 1,492 s on 16 vCPUs (Intel Xeon).", "r²SCAN+rVV10 single point on a slab in our DFT code, with a search for lower electronic states, 2 runs (80 to 88 atoms): 114 to 123 s each on 16 vCPUs (AMD EPYC).", "optB88-vdW single point on a slab in our DFT code, with a search for lower electronic states, 2 runs (80 to 88 atoms): 45 to 79 s each on 16 vCPUs (AMD EPYC).", "RPBE single point on a slab in our DFT code, with a search for lower electronic states, 2 runs (80 to 88 atoms): 34 to 40 s each on 16 vCPUs (AMD EPYC, Intel Xeon).", "rev-vdW-DF2 force constants of an adsorbate by finite differences in our DFT code, 2 runs (88 atoms): 322 to 646 s each on 16 vCPUs (AMD EPYC, Intel Xeon)."]}